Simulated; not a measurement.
{"material": "amorphous SiO₂/largely crystalline HfO₂ with an oxide layer of 75% U and 25% Yb", "family": "dipole layers between amorphous silica and largely crystalline hafnia", "design": {"dopant": "U", "codopant": "Yb", "share": 25}, "added_cations_1e14_per_cm2": {"U": 5.44, "Yb": 1.81}, "method": "Learned potentials made this structure. NEP89 quenched the two films, and PET-MAD relaxed them, and then, with every mass set to 25 u, melted the middle of the stack at 5000 K, held it at 3200 K for 4.5 ps, cooled it to 1400 K in 9 ps and then to 100 K, and relaxed it. r²SCAN in VASP at 420 eV (PAW, Γ point, dipole correction) then relaxed it for up to 12 steps, towards 0.12 eV/Å. Atoms tagged 0 stayed where the potentials put them, and those tagged 2 moved as one body. A threshold shift is the vacuum step of a blank, which is the same stack with a layer of HfO₂, less this stack's. The learned potential is poor for open 4f shells, so it melted Lu in place of Yb, and only the DFT relaxation tells the two apart. There Yb is trivalent, with its 4f electrons held in the core, so their levels are left out of the gap. Our DFT code has no PAW file of Eu, Gd or Yb with 4f in the core, so VASP calculated these cells. The undoped ones are our DFT code's.", "check_against_measurements": "This method missed its check: for six elements, differences between mean shifts were 0.32 V off, where 0.25 was allowed and predicting no change gives 0.44. That supports a large change's direction, and not its size. The other quantities are unchecked. No measured shift was compared for U. No measured shift was compared for Yb.", "limits": "There is no silicon channel, gate metal or fixed charge, and the layer was put at the interface by hand. The potentials have no explicit long-range electrostatics. PET-MAD's energies favour large dipoles more than r²SCAN's do, so it probably exaggerates differences between layers. The slab's free faces can set its gap. The melt's height is fixed by an assumed volume for each oxide, which the added thickness mostly repeats.", "note": "This is one small glass. Its step scatters from glass to glass by 0.6 to 1.2 V, depending on the layer, so only the mean of many is a prediction. A state's shares are of its weight inside VASP's PAW spheres, and another division would give other shares.", "zero_of_the_shifts": "The blank only adds HfO₂ to HfO₂, which should shift nothing, yet its vacuum step lies 0.26 ± 0.05 V from that of the stack with no layer, for an unknown cause. So the zero of these shifts is unsure by about that much, and those from the blank were mostly more negative than the measured ones. This layer's mean shift is negative from the blank and positive from the stack with no layer, so the calculation doesn't show which way it moves a threshold.", "threshold_shift_of_all_cells_V": {"mean": -0.079, "standard_error": 0.065, "cells": 127, "mean_from_the_stack_with_no_layer": 0.186}, "r2SCAN": {"vacuum_step_hafnia_less_silica_eV": 0.314, "slab_gap_eV": 1.149, "highest_filled_state_shares": {"O": 0.82, "Si": 0.0, "Hf": 0.03, "U": 0.12, "Yb": 0.03}, "lowest_empty_state_shares": {"O": 0.03, "Si": 0.0, "Hf": 0.0, "U": 0.96, "Yb": 0.0}, "threshold_shift_V": -1.11, "largest_force_left_eV_per_angstrom": 1.331, "dopants": {"U": {"effective_coordination_number": 4.79, "oxygen_bond_angstrom": 2.041, "share_of_its_oxygens_on_Si": 0.15, "share_of_its_oxygens_on_Hf": 0.54}, "Yb": {"effective_coordination_number": 5.02, "oxygen_bond_angstrom": 2.185, "share_of_its_oxygens_on_Si": 0.11, "share_of_its_oxygens_on_Hf": 0.78}}, "Si_O_Si_bridges": 44, "oxygens_on_one_Si": 7, "O_O_bonds": 0}, "structure_from_the_learned_potentials": {"cell_angstrom": [10.5, 10.5, 30.0], "elements": "O Si O O Si O O O Si O O O Si Si O O Si O O Si Si Si O O O O O O O Si Si O O Si O Si Si O Si O O O O O O O Si O O Si O Si O Si O Si O O O Si O O O Si O O Si Si O O O O O O Hf O O Hf O Hf O Hf O O Hf O O O O O O Hf O O Hf Hf O O Hf O Hf O O O O O O Hf Hf Hf O Hf O Hf Hf O Hf O O O O Hf O O O Hf Hf O O Hf O O O Hf O O Hf O O O Hf O O O O U U O U O O O O O U Yb O O O Yb U O O U O O O O O O O O O", "tags": "11101001111001111000000001101101110011010000100011111010011010010000101122212222121121212211212111112211211111222112112211221221122212111222122111111111111111111111111111111", "positions_angstrom": [[1.108, 3.935, 12.635], [7.927, 9.725, 12.271], [6.023, 6.234, 9.083], [5.727, 4.44, 7.361], [4.133, 7.755, 11.895], [9.86, 3.636, 5.962], [4.069, 10.345, 7.7], [7.657, 8.266, 12.865], [2.114, 1.418, 10.727], [6.996, 3.997, 9.8], [5.344, 7.173, 12.762], [3.89, 1.062, 5.358], [5.192, 7.603, 6.146], [6.031, 1.308, 11.197], [0.868, 4.925, 10.088], [3.2, 5.791, 9.144], [1.616, 6.13, 9.326], [2.062, 2.992, 5.71], [9.553, 6.292, 6.12], [6.739, 4.906, 8.519], [4.602, 10.347, 6.155], [10.162, 10.208, 6.588], [0.714, 2.523, 7.898], [4.682, 3.587, 5.274], [3.867, 2.398, 7.616], [9.246, 4.102, 11.311], [2.229, 0.834, 12.26], [0.279, 1.008, 5.79], [8.962, 2.338, 9.25], [8.756, 8.909, 9.281], [3.622, 2.554, 5.997], [1.298, 7.523, 10.142], [2.472, 10.095, 14.65], [6.486, 7.647, 13.849], [6.201, 0.14, 6.322], [4.479, 6.776, 8.989], [1.29, 7.438, 11.802], [0.561, 1.297, 10.304], [4.22, 1.172, 8.642], [2.993, 0.716, 9.611], [7.399, 4.626, 5.386], [4.439, 8.884, 5.448], [8.222, 4.952, 7.833], [5.248, 6.187, 5.351], [5.529, 1.338, 9.585], [1.017, 6.368, 7.827], [5.783, 4.693, 5.769], [9.318, 7.638, 8.455], [7.066, 7.521, 17.608], [0.22, 4.774, 11.607], [3.731, 9.25, 12.394], [2.378, 9.862, 13.065], [6.569, 10.3, 11.56], [8.778, 4.847, 6.286], [4.896, 1.898, 12.149], [7.301, 9.563, 6.825], [8.658, 9.953, 6.046], [2.688, 2.914, 10.845], [8.629, 0.168, 13.35], [10.303, 7.266, 7.211], [7.439, 2.124, 11.376], [10.142, 0.188, 8.142], [4.367, 7.405, 7.516], [8.225, 3.175, 10.467], [7.586, 9.566, 8.428], [0.325, 8.695, 6.557], [10.347, 1.604, 8.909], [0.586, 2.57, 6.282], [1.98, 7.37, 19.936], [6.732, 8.081, 6.423], [8.87, 9.265, 10.793], [4.428, 7.781, 10.273], [8.701, 9.381, 22.712], [5.202, 6.658, 22.911], [1.703, 8.133, 24.297], [10.075, 8.079, 20.383], [3.444, 1.737, 24.721], [10.449, 0.296, 23.191], [5.195, 4.129, 22.715], [10.449, 5.545, 23.198], [7.017, 2.735, 20.587], [5.204, 8.132, 24.302], [4.844, 7.541, 19.693], [10.484, 5.371, 21.097], [6.95, 0.294, 23.198], [5.673, 1.973, 16.504], [6.948, 1.734, 24.726], [6.891, 0.048, 21.149], [10.452, 9.428, 24.664], [1.7, 6.658, 22.909], [0.144, 6.339, 12.152], [8.63, 3.859, 20.516], [1.699, 1.409, 22.905], [5.442, 10.359, 18.723], [8.696, 2.881, 24.302], [3.46, 6.172, 19.0], [10.415, 2.842, 20.709], [7.174, 8.148, 20.392], [6.738, 6.539, 19.243], [3.572, 2.32, 14.769], [1.696, 2.88, 24.298], [6.955, 9.428, 24.674], [3.923, 4.671, 13.14], [7.1, 4.319, 17.274], [3.452, 6.988, 24.721], [10.466, 0.068, 21.077], [10.199, 4.746, 17.13], [10.34, 1.403, 18.973], [1.882, 1.593, 15.807], [9.233, 1.023, 15.157], [10.448, 1.734, 24.722], [3.45, 5.545, 23.196], [8.701, 6.659, 22.91], [3.657, 1.261, 18.89], [1.865, 3.532, 20.664], [8.699, 1.411, 22.909], [8.619, 9.544, 20.621], [1.817, 7.022, 15.224], [3.454, 9.431, 24.672], [10.453, 6.986, 24.725], [3.466, 5.164, 20.944], [1.496, 9.274, 20.495], [5.207, 9.379, 22.716], [5.2, 1.407, 22.912], [6.878, 5.278, 21.07], [8.703, 8.132, 24.299], [6.949, 5.544, 23.199], [0.202, 9.546, 15.984], [5.227, 5.122, 18.954], [3.449, 0.295, 23.195], [6.94, 4.177, 24.676], [1.706, 9.38, 22.711], [9.587, 5.412, 14.733], [5.196, 2.882, 24.3], [0.999, 9.846, 18.712], [5.182, 2.581, 18.844], [5.374, 9.327, 20.48], [8.69, 4.131, 22.718], [6.954, 6.984, 24.726], [1.696, 4.129, 22.715], [5.287, 3.79, 20.575], [10.442, 4.176, 24.672], [3.445, 4.18, 24.673], [5.686, 4.397, 15.212], [3.167, 8.026, 17.554], [3.155, 3.059, 12.894], [1.084, 5.458, 16.008], [8.871, 2.808, 18.749], [8.092, 4.832, 15.746], [5.926, 8.735, 14.882], [8.664, 5.603, 19.252], [2.899, 0.26, 17.166], [1.666, 4.885, 19.087], [1.611, 3.705, 15.415], [1.765, 8.945, 16.712], [6.398, 9.314, 16.776], [8.658, 0.207, 19.062], [7.161, 6.416, 14.664], [1.783, 1.819, 19.461], [7.117, 1.674, 18.261], [0.114, 6.359, 19.359], [0.178, 1.546, 17.002], [1.144, 8.889, 12.523], [4.66, 3.62, 16.571], [3.37, 5.342, 17.056], [3.65, 2.546, 20.816], [0.532, 1.422, 14.418], [3.086, 2.695, 17.433], [2.776, 6.868, 12.127], [7.854, 0.293, 16.532], [8.506, 2.858, 15.254], [3.418, 10.162, 20.649], [0.534, 7.155, 17.54]]}, "structure_after_r2SCAN": {"cell_angstrom": [10.5, 10.5, 30.0], "elements": "O Si O O Si O O O Si O O O Si Si O O Si O O Si Si Si O O O O O O O Si Si O O Si O Si Si O Si O O O O O O O Si O O Si O Si O Si O Si O O O Si O O O Si O O Si Si O O O O O O Hf O O Hf O Hf O Hf O O Hf O O O O O O Hf O O Hf Hf O O Hf O Hf O O O O O O Hf Hf Hf O Hf O Hf Hf O Hf O O O O Hf O O O Hf Hf O O Hf O O O Hf O O Hf O O O Hf O O O O U U O U O O O O O U Yb O O O Yb U O O U O O O O O O O O O", "tags": "11101001111001111000000001101101110011010000100011111010011010010000101122212222121121212211212111112211211111222112112211221221122212111222122111111111111111111111111111111", "positions_angstrom": [[1.075, 4.1, 12.752], [7.776, 9.531, 12.187], [6.025, 6.236, 9.083], [5.727, 4.44, 7.361], [4.049, 7.593, 11.828], [9.86, 3.636, 5.962], [4.069, 10.345, 7.7], [7.422, 8.047, 12.621], [2.082, 1.384, 10.74], [6.988, 3.979, 9.791], [5.196, 6.775, 12.575], [3.89, 1.062, 5.358], [5.192, 7.603, 6.146], [6.019, 1.293, 11.18], [0.892, 4.91, 10.119], [3.212, 5.763, 9.132], [1.625, 6.105, 9.314], [2.062, 2.992, 5.71], [9.553, 6.292, 6.12], [6.739, 4.906, 8.519], [4.602, 10.347, 6.155], [10.162, 10.208, 6.588], [0.714, 2.523, 7.898], [4.682, 3.587, 5.274], [3.867, 2.398, 7.616], [9.265, 4.031, 11.271], [2.317, 0.732, 12.208], [0.279, 1.008, 5.79], [8.946, 2.323, 9.215], [8.72, 8.87, 9.28], [3.622, 2.554, 5.997], [1.267, 7.523, 10.062], [2.474, 9.755, 14.536], [6.399, 7.217, 13.607], [6.201, 0.14, 6.322], [4.479, 6.776, 8.989], [1.198, 7.406, 11.71], [0.535, 1.278, 10.314], [4.22, 1.172, 8.642], [2.963, 0.774, 9.582], [7.399, 4.626, 5.386], [4.439, 8.884, 5.448], [8.222, 4.952, 7.833], [5.248, 6.187, 5.351], [5.53, 1.332, 9.566], [1.017, 6.368, 7.827], [5.783, 4.693, 5.769], [9.318, 7.638, 8.455], [7.273, 6.437, 17.042], [0.161, 4.797, 11.616], [3.733, 9.082, 12.36], [2.364, 9.737, 12.954], [6.467, 10.261, 11.524], [8.778, 4.847, 6.286], [4.889, 1.994, 12.075], [7.301, 9.563, 6.825], [8.658, 9.953, 6.046], [2.552, 2.908, 10.979], [8.548, -0.126, 13.266], [10.303, 7.266, 7.211], [7.443, 2.073, 11.356], [10.142, 0.188, 8.142], [4.367, 7.405, 7.516], [8.211, 3.135, 10.448], [7.586, 9.566, 8.428], [0.325, 8.695, 6.557], [10.347, 1.604, 8.909], [0.586, 2.57, 6.282], [1.932, 6.462, 19.555], [6.732, 8.081, 6.423], [8.793, 9.181, 10.793], [4.38, 7.79, 10.234], [8.633, 8.411, 22.262], [5.134, 5.688, 22.462], [1.635, 7.162, 23.847], [10.038, 7.145, 19.856], [3.376, 0.767, 24.271], [10.38, -0.674, 22.741], [5.127, 3.159, 22.265], [10.381, 4.575, 22.748], [6.957, 1.832, 20.23], [5.136, 7.162, 23.852], [4.855, 6.608, 19.147], [10.507, 4.382, 20.618], [6.882, -0.676, 22.748], [5.778, 1.427, 16.191], [6.88, 0.764, 24.276], [6.834, -0.957, 20.713], [10.384, 8.458, 24.214], [1.632, 5.688, 22.46], [-0.004, 6.374, 12.03], [8.573, 2.946, 20.137], [1.63, 0.438, 22.455], [5.448, 9.453, 18.306], [8.628, 1.911, 23.852], [3.361, 5.369, 18.57], [10.328, 1.88, 20.373], [7.144, 7.234, 19.686], [6.682, 5.46, 18.688], [3.551, 1.862, 14.565], [1.628, 1.91, 23.849], [6.887, 8.458, 24.225], [3.419, 4.547, 13.953], [6.944, 3.81, 17.2], [3.383, 6.018, 24.271], [10.395, -0.888, 20.656], [9.858, 4.424, 16.667], [10.266, 0.494, 18.732], [1.827, 0.976, 15.699], [9.231, 0.606, 15.053], [10.38, 0.763, 24.272], [3.382, 4.575, 22.746], [8.633, 5.689, 22.46], [3.592, 0.429, 18.606], [1.76, 2.687, 20.237], [8.631, 0.441, 22.459], [8.564, 8.538, 20.189], [1.401, 6.639, 14.699], [3.386, 8.46, 24.223], [10.385, 6.016, 24.276], [3.356, 4.26, 20.551], [1.443, 8.33, 20.083], [5.139, 8.409, 22.266], [5.132, 0.437, 22.462], [6.765, 4.374, 20.6], [8.635, 7.162, 23.849], [6.881, 4.574, 22.75], [0.143, 8.926, 15.669], [5.014, 4.172, 18.59], [3.381, -0.676, 22.745], [6.871, 3.206, 24.226], [1.638, 8.409, 22.262], [9.555, 4.935, 14.325], [5.128, 1.912, 23.851], [0.902, 9.023, 18.35], [5.163, 1.658, 18.521], [5.34, 8.372, 20.013], [8.622, 3.161, 22.268], [6.885, 6.014, 24.277], [1.628, 3.159, 22.266], [5.197, 2.874, 20.201], [10.373, 3.206, 24.222], [3.377, 3.209, 24.223], [5.972, 3.742, 14.894], [3.126, 7.278, 17.162], [3.142, 2.986, 12.978], [0.944, 4.867, 15.253], [8.827, 1.929, 18.394], [7.924, 4.416, 15.494], [5.836, 8.173, 14.756], [8.615, 4.722, 18.976], [2.799, -0.474, 16.96], [1.604, 3.99, 18.595], [1.402, 3.072, 15.299], [1.695, 8.247, 16.396], [6.624, 8.433, 16.613], [8.588, -0.724, 18.695], [7.173, 5.948, 14.213], [1.701, 0.985, 19.074], [7.079, 0.801, 18.014], [0.048, 5.403, 18.826], [0.109, 0.822, 16.759], [1.1, 8.876, 12.357], [4.768, 2.997, 16.404], [3.468, 4.619, 16.657], [3.549, 1.669, 20.428], [0.508, 0.932, 14.221], [3.112, 1.958, 17.148], [2.662, 6.739, 12.012], [7.829, -0.376, 16.219], [8.478, 2.45, 15.128], [3.375, 9.235, 20.203], [0.673, 6.39, 17.179]]}, "run_times": ["melt and quench of 2 cells with the learned potential PET-MAD, 64 runs (173 atoms): 2,969 to 5,810 s each on 4 vCPUs (AMD EPYC, Intel Xeon).", "r²SCAN relaxation in VASP, 127 runs (173 atoms): 1,730 to 6,597 s each on 16 vCPUs (AMD EPYC, Intel Xeon).", "HSE06 single point in VASP, 4 runs (173 atoms): 1,782 to 3,195 s each on 16 vCPUs (AMD EPYC, Intel Xeon).", "r²SCAN relaxation in VASP, with no result as it passed its time limit: 24,004 s on 16 vCPUs (Intel Xeon)."]}